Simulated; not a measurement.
{"formula": "CdFe2I2Br6", "space_group": "P-3", "property": "altermagnetism and spin splitting", "method": {"name": "r²SCAN+U+rVV10 (U = 2.5 eV on Fe)", "program": "dft", "known_error": "Its classing of a given order agreed with a second analysis for all 137 antiferromagnets in our tests, so it is as sure as the calculated order and structure."}, "notes": ["These values belong to the calculated collinear order, which may well not be the real one, and another order would have others.", "The values leave out spin–orbit coupling.", "The remaining notes are on the crystal's structure and ground state.", "In our tests on five chlorides and bromides, the gap in r²SCAN with a U was up to 1.5 eV too narrow.", "r²SCAN+U+rVV10 can choose the wrong magnetic order, or give one to a crystal that really has none."], "values": {"is_altermagnet": false, "largest_spin_moment_within_a_sphere_μB": 3.83}, "structure": {"cell": {"a": 6.735, "c": 9.867}, "sites": [["Cd", "1a", 0, 0, 0], ["Fe", "2d", "1/3", "2/3", 0.2372], ["I", "2d", "1/3", "2/3", 0.4885], ["Br", "6g", -0.0093, 0.3311, 0.1636]], "relaxed_in": "r²SCAN+U+rVV10 (U = 2.5 eV on Fe)", "starting_structure": "a calculated one from the Alexandria database"}, "ground_state": {"method": "r²SCAN+U+rVV10", "program": "dft", "energy_above_hull_meV_per_atom": 150, "magnetic_order": "antiferromagnetic"}, "notes_on_the_results": {"notes": ["In the calculated order, spins are opposed in all of the Fe–Fe pairs at 6.09 Å and in all at 6.48 Å. The real crystal's pattern can be another.", "It isn't an altermagnet, since an inversion takes one spin's atoms to the other's, which makes the two spins' bands the same at every k-point. None of the orders that were searched is one."]}}